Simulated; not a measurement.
{"formula": "In2V2O7", "space_group": "Cm", "property": "surface energy and band edges", "of": {"face": "(1 1 0)", "terminations": ["O, with V at 0.98 Å beneath it as cut", "O, with O at 0.32 Å and V at 1.27 Å beneath it as cut"]}, "method": {"name": "r²SCAN+U (U = 1 eV on V) on a slab, with HSE06 for the band edges that are marked so", "program": "dft", "known_error": "Magnets with a gap are untested, and on ten faces of other crystals ionisation energies were on average 0.8 eV too low in r²SCAN and 0.4 eV off in HSE06, and up to 1.7 and 1.1 too low. No slab in those tests had a U."}, "notes": ["The slab was started in the crystal's magnetic order, and no other was tried at the face.", "The band edges are the crystal's own, and leave out the face's states in the gap, which either side may hold.", "The moments are sizes, for each element's outermost atoms, however deep those lie. Each is within a sphere whose radius is about 0.4 of its atom's shortest bond, so a change in that bond at the face changes the value by that alone.", "The cut breaks 7.0 In–O (2.11 to 2.13 Å) and 3.5 V–O (1.77 Å) bonds per nm², for the two new faces together.", "The slab's two sides differ, so its energy and stress are their means, and any pair of numbers is in the order of the terminations.", "The slab is bare and stoichiometric. A learned potential (PET-OMat) chose its cut and starting positions, from which r²SCAN+U relaxed it, with its middle held. A reconstruction may have been missed.", "The remaining notes are on the crystal's structure and ground state.", "The crystal's structure is within 0.1 Å of space group C2/m.", "r²SCAN+U can choose the wrong magnetic order, or give one to a crystal that really has none.", "A U can give moments to a compound with one d electron that really has none, as it does the metal SrVO₃, and VO₂, whose ions really pair.", "With a U, an order of the d orbitals can distort a crystal far more than it really does."], "caution": "Some of these results are doubtful; see the notes after them.", "structure": {"cell": {"a": 6.355, "b": 9.128, "c": 5.142, "beta": 100.13}, "sites": [["In", "4b", 0, 0.187, 0], ["V", "2a", 0.2478, 0, 0.6016], ["V", "2a", 0.7478, 0, 0.397], ["O", "2a", 0.0725, 0, 0.2741], ["O", "2a", 0.5008, 0, 0.5006], ["O", "2a", 0.9277, 0, 0.7229], ["O", "4b", 0.2301, 0.3325, 0.2127], ["O", "4b", 0.2712, 0.1662, 0.7982]], "relaxed_in": "r²SCAN+U (U = 1 eV on V)", "starting_structure": "a calculated one from the Alexandria database", "slab": {"atoms": 33, "thickness_A": 15.5, "surface_cell": {"a": 5.14, "b": 5.56, "gamma": 84.2}}}, "values": {"mean_surface_energy_J_per_m2": 1.1, "ionisation_energy_eV": [5.08, 6.51], "electron_affinity_eV": [4.52, 5.95], "ionisation_energy_hse06_eV": [6.21, 7.33], "electron_affinity_hse06_eV": [3.91, 5.04], "filled_surface_states_above_valence_top_eV": 0.29, "mean_tensile_surface_stress_averaged_over_directions_N_per_m": 0.1, "outer_atoms_move_out_from_slab_middle_A": [{"O": 0.03}, {"O": 0.09}], "moment_within_spheres_of_topmost_atoms_μB": [{"V": 1.36}, {"V": 0.0}], "their_moment_within_spheres_in_the_crystal_μB": [{"V": 0.87}, {"V": 0.72}]}, "ground_state": {"method": "r²SCAN+U", "program": "dft", "energy_above_hull_meV_per_atom": 26, "magnetic_order": "ferromagnetic", "kind_of_order_is_decided_in_this_method": false}, "notes_on_the_results": {"notes": ["In HSE06 the crystal and the slab may have their open shells in different states, so its band edges are less sure.", "In the slab's middle, the orbitals that have a U started from the crystal's own filling. Near its faces they went on from a thinner slab's, which had started from that too. The free atoms were slightly shaken. Some or all of the outer V ions ended in another filling than the crystal's. The outer ions' other fillings weren't searched, and one may lie lower.", "Another cut of this face, which the learned potential puts about as low or lower, wasn't calculated to the end or failed a check.", "The remaining notes are on the crystal's structure and ground state.", "The crystal's relaxation began in space group C2/m with 11 atoms in the primitive cell, and didn't keep that symmetry.", "The magnetic order is undecided, since the lowest states are too close to rank with confidence.", "The gap depends on the order: in r²SCAN+U and on the same k-points, another state, with opposed spins and no net moment, has a gap that is 0.28 eV wider."]}, "run_times": {"this_property": ["The learned potential PET-OMat, first guess at the structure, which DFT may not use (11 atoms): 9 s on 4 vCPUs (AMD EPYC).", "The learned potential PET-OMat, screening and relaxations of candidate slabs, 4 runs (at most 96 atoms): from 91 s (1 face) to 8.0 min (14 faces) on 16 vCPUs (AMD EPYC), summing to 14 min.", "r²SCAN+U relaxation in a fixed cell, 14 runs (spin-polarised): from 26 s (11 atoms, 216 k-points, 7 steps) to 9.5 min (110 atoms, 8 k-points, cell with vacuum, 11 steps) on 16 vCPUs (AMD EPYC), summing to 42 min.", "r²SCAN+U single point, 24 runs (spin-polarised): from 15 s (22 atoms, 12 k-points, cell with vacuum) to 21 min (110 atoms, 40 k-points, cell with vacuum) on 16 vCPUs (AMD EPYC), summing to 77 min.", "r²SCAN+U single point with band energies, 4 runs (spin-polarised, cell with vacuum): from 1.9 min (33 atoms, 36 k-points, bands at 38 k-points) to 10 min (110 atoms, 18 k-points, bands at 22 k-points) on 16 vCPUs (AMD EPYC), summing to 17 min.", "r²SCAN+U single point with band energies, 2 runs (11 atoms, bands at 1 k-point, spin-polarised): 12 s (48 k-points) and 24 s (144 k-points) on 4 vCPUs (AMD EPYC).", "HSE06 single point with band energies (11 atoms, 48 k-points, bands at 4 k-points, spin-polarised): 98 s on 16 vCPUs (Intel Xeon).", "HSE06 single point, 2 runs (12 k-points, spin-polarised, cell with vacuum): 14 min (22 atoms) and 39 min (33 atoms) on 16 vCPUs (AMD EPYC).", "Together these used 55 vCPU-hours.", "These runs were for 5 cuts of its faces together."]}}